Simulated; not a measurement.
{"series": "Cu through openings in monolayer GaS", "what_changes": "the opening", "about": "These values are gathered from the members' own records, and the series may have further members that aren't given here. A pair of members is compared in the methods that have both. The methods disagree on it if two put it in opposite orders, each by more than any stated margin, and it's otherwise too close to tell if one is within that margin. Signs are counted likewise. A percentage is null where the mean size is within the margin. Agreement between methods doesn't show that they're right.", "quantities": [{"quantity": "the barrier for one neutral atom to pass through, from where it lands on the upper face (0 where it falls into the opening; a low one can hide a deep trap, as it leaves out the energy to get away), in eV", "methods_and_checks": ["Plane-wave PAW DFT in our DFT code, on a neutral, free-standing sheet. r²SCAN+rVV10 (in TaS₂ and NbS₂, rev-vdW-DF2) relaxed the minima and paths, which the learned potential PET-MAD-S 1.6 proposed, and the other functionals are single points at its structures. The barriers are unchecked, as we found no measured one for a metal's passage through a known opening. Against related measurements, mostly on supported sheets or bulk crystals, r²SCAN+rVV10 missed two of our marks. Taking a top under the free atom's energy plus 0.3 eV as passable, it gave 4 of 5 reported outcomes (3 of them inferred with DFT's help), but not the only one that was blocked, Au at bilayer silica. For K on graphene it gave a binding 46% (0.46 eV) stronger, and a height just over 7% lower, than those on graphite, against marks of 25% and 7%. It met our marks on 6 bond lengths in graphene's holes (1.2% off on average; 4 are EXAFS fits of N-doped carbon powders) and on adatoms' sites and magnetism (5 of 6 right, but not Co's site). The search can miss a lower path or minimum. A second one, with other random starts and twice the effort, moved 5 of 58 random cases' barriers by over 0.1 eV: one down by 0.4 eV (53%), and four up by 8 to 14%. Another learned potential led DFT to a barrier over 0.1 eV lower in 2 of 27 (by 4 to 5%), and to such a deeper minimum in 1 of 28 (by 7% of its binding). Cells about twice as large moved 10 barriers by 0.05 eV on average (1.5% of their mean, but 45% of the smallest), and their binding energies by up to 7%, though the cases that depend most on the k-mesh weren't among them. In 4 cases VASP, on the same structures, differed by up to 0.02 eV in the barrier (at most 8%) and up to 0.13 eV in the binding energy (29% of that one)."], "members": [{"member": "no defect", "note": "The finer k-mesh moved r²SCAN+rVV10's barrier from 0.48 to 0.40 eV, so it probably depends on the cell's size too.", "r²SCAN+rVV10": 0.4, "HSE06+rVV10": 0.53, "rev-vdW-DF2": 0.53, "RPBE": 0.65}, {"member": "one S vacancy in the upper face", "note": "A trap lies on the path, out of which the atom has to climb about 1.8 eV in r²SCAN+rVV10, more than the barrier from above. On the way from below the atom meets a trap, out of which it has to climb about 0.8 eV in r²SCAN+rVV10, more than the barrier from that side. In r²SCAN+rVV10 the opening holds the atom 2.0 eV more tightly than the perfect sheet does, so getting away costs more than passing.", "r²SCAN+rVV10": 1.54, "HSE06+rVV10": 1.5, "rev-vdW-DF2": 1.46, "RPBE": 1.48}], "agreement": {"margin": 0.1, "all methods": {"on_each_member's_sign": {"agree": 2, "disagree": 0}, "on_each_pair's_order": {"agree": 1, "disagree": 0}}, "HSE06+rVV10 against r²SCAN+rVV10": {"on_each_member's_sign": {"agree": 2, "disagree": 0}, "on_each_pair's_order": {"agree": 1, "disagree": 0}, "mean_difference": 0.045, "mean_absolute_difference_as_percent_of_the_mean_size": 8.8, "mean_absolute_difference_in_changes_between_members_as_percent_of_their_mean_size": 14.9}, "rev-vdW-DF2 against r²SCAN+rVV10": {"on_each_member's_sign": {"agree": 2, "disagree": 0}, "on_each_pair's_order": {"agree": 1, "disagree": 0}, "mean_difference": 0.025, "mean_absolute_difference_as_percent_of_the_mean_size": 10.8, "mean_absolute_difference_in_changes_between_members_as_percent_of_their_mean_size": 18.4}, "RPBE against r²SCAN+rVV10": {"on_each_member's_sign": {"agree": 2, "disagree": 0}, "on_each_pair's_order": {"agree": 1, "disagree": 0}, "mean_difference": 0.095, "mean_absolute_difference_as_percent_of_the_mean_size": 16.0, "mean_absolute_difference_in_changes_between_members_as_percent_of_their_mean_size": 27.2}}}, {"quantity": "the atom's binding energy in the deepest minimum that was found at the opening with the sheet's atoms in their places, from the free atom (positive where it binds), in eV", "methods_and_checks": ["Plane-wave PAW DFT in our DFT code, on a neutral, free-standing sheet. r²SCAN+rVV10 (in TaS₂ and NbS₂, rev-vdW-DF2) relaxed the minima and paths, which the learned potential PET-MAD-S 1.6 proposed, and the other functionals are single points at its structures. The barriers are unchecked, as we found no measured one for a metal's passage through a known opening. Against related measurements, mostly on supported sheets or bulk crystals, r²SCAN+rVV10 missed two of our marks. Taking a top under the free atom's energy plus 0.3 eV as passable, it gave 4 of 5 reported outcomes (3 of them inferred with DFT's help), but not the only one that was blocked, Au at bilayer silica. For K on graphene it gave a binding 46% (0.46 eV) stronger, and a height just over 7% lower, than those on graphite, against marks of 25% and 7%. It met our marks on 6 bond lengths in graphene's holes (1.2% off on average; 4 are EXAFS fits of N-doped carbon powders) and on adatoms' sites and magnetism (5 of 6 right, but not Co's site). The search can miss a lower path or minimum. A second one, with other random starts and twice the effort, moved 5 of 58 random cases' barriers by over 0.1 eV: one down by 0.4 eV (53%), and four up by 8 to 14%. Another learned potential led DFT to a barrier over 0.1 eV lower in 2 of 27 (by 4 to 5%), and to such a deeper minimum in 1 of 28 (by 7% of its binding). Cells about twice as large moved 10 barriers by 0.05 eV on average (1.5% of their mean, but 45% of the smallest), and their binding energies by up to 7%, though the cases that depend most on the k-mesh weren't among them. In 4 cases VASP, on the same structures, differed by up to 0.02 eV in the barrier (at most 8%) and up to 0.13 eV in the binding energy (29% of that one)."], "members": [{"member": "no defect", "note": "The finer k-mesh moved r²SCAN+rVV10's barrier from 0.48 to 0.40 eV, so it probably depends on the cell's size too.", "r²SCAN+rVV10": 1.57, "HSE06+rVV10": 1.09, "rev-vdW-DF2": 1.05, "RPBE": 0.44}, {"member": "one S vacancy in the upper face", "r²SCAN+rVV10": 3.12, "HSE06+rVV10": 2.51, "rev-vdW-DF2": 2.41, "RPBE": 1.75}], "agreement": {"margin": 0.1, "all methods": {"on_each_member's_sign": {"agree": 2, "disagree": 0}, "on_each_pair's_order": {"agree": 1, "disagree": 0}}, "HSE06+rVV10 against r²SCAN+rVV10": {"on_each_member's_sign": {"agree": 2, "disagree": 0}, "on_each_pair's_order": {"agree": 1, "disagree": 0}, "mean_difference": -0.545, "mean_absolute_difference_as_percent_of_the_mean_size": 23.2, "mean_absolute_difference_in_changes_between_members_as_percent_of_their_mean_size": 8.4}, "rev-vdW-DF2 against r²SCAN+rVV10": {"on_each_member's_sign": {"agree": 2, "disagree": 0}, "on_each_pair's_order": {"agree": 1, "disagree": 0}, "mean_difference": -0.615, "mean_absolute_difference_as_percent_of_the_mean_size": 26.2, "mean_absolute_difference_in_changes_between_members_as_percent_of_their_mean_size": 12.3}, "RPBE against r²SCAN+rVV10": {"on_each_member's_sign": {"agree": 2, "disagree": 0}, "on_each_pair's_order": {"agree": 1, "disagree": 0}, "mean_difference": -1.25, "mean_absolute_difference_as_percent_of_the_mean_size": 53.3, "mean_absolute_difference_in_changes_between_members_as_percent_of_their_mean_size": 15.5}}}]}